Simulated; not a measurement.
{"formula": "Zn4(P2S6)3", "space_group": "C2/m", "property": "point defect", "of": {"defect": "O on S's site", "site": ["S", "4i", 0.3966, 0, 0.119]}, "method": {"name": "r²SCAN+rVV10 supercell at one k-point, searched from several starting structures in PBEsol, corrected for its size, and set against HSE06's band edges", "program": "VASP 6.6.1, with our DFT code for the band edges and the permittivity, and pydefect 0.10.1 for the correction", "known_error": "This sort of defect wasn't checked systematically, but donors' levels deeper than 0.1 eV were 0.4 eV from measured ones on average, and anion vacancies' 0.6 eV; formation energies were 0.5 eV off for Schottky and Frenkel pairs, nearly all in halides, and a like calculation of neutral oxygen vacancies was 0.8 eV off."}, "notes": ["An electron that might trap itself beside it wasn't sought. Only the nearest neighbours are listed, so longer bonds may be left out.", "The remaining notes are on the crystal's structure and ground state.", "The gap in r²SCAN+rVV10 is typically 20 to 30% too narrow, by our tests."], "caution": "Some of these results are doubtful; see the notes after them.", "structure": {"cell": {"a": 18.169, "b": 10.608, "c": 6.531, "beta": 95.74}, "sites": [["Zn", "8j", 0.1255, 0.1738, 0.1751], ["P", "4i", 0.0241, 0, 0.8495], ["P", "4i", 0.2805, 0, 0.1228], ["P", "4i", 0.3751, 0, 0.7923], ["S", "4i", 0.0733, 0, 0.3441], ["S", "4i", 0.2583, 0, 0.7954], ["S", "4i", 0.3966, 0, 0.119], ["S", "8j", 0.0804, 0.1621, 0.829], ["S", "8j", 0.0842, 0.3498, 0.3419], ["S", "8j", 0.2474, 0.3383, 0.7469]], "relaxed_in": "r²SCAN+rVV10", "starting_structure": "a measured one from the Crystallography Open Database"}, "values": {"stable_charges": null, "transition_levels": null, "formation_energy_with_fermi_level_at_valence_band_top_eV": null, "formation_energy_with_fermi_level_in_mid_gap_eV": null}, "ground_state": {"method": "r²SCAN+rVV10", "program": "our DFT code", "energy_above_hull_meV_per_atom": 0, "magnetic_order": "none"}, "notes_on_the_results": {"notes": ["Charges from +2 to −2 were calculated, in a supercell of 56 atoms whose images lie 10.6 Å apart. There, at one mean-value k-point, away from Γ, VASP relaxed 19 defect structures with PBEsol, and then, with r²SCAN+rVV10, the best at each charge that the defect held. A relaxation stops, often at its first step in the second functional, once it is predicted to gain under 4 meV more in the first or 8 meV in the second, and that gain is counted. One that runs out of steps may have up to 50 meV left. The size correction (after Kumagai and Oba) uses a static permittivity of 4.8 to 7.5 by axis. Of three sites it is on the one that is lowest at a charge of 0, by 0.09 and 0.61 eV in PBEsol. Its other charges were started only there, and on another site its levels may differ. Of the six sites that S has, only three were calculated.", "The band edges are HSE06's, by our DFT code, 2.8 eV apart. Aligned by the mean electrostatic potential, HSE06's valence-band top lies 0.43 eV below r²SCAN+rVV10's, and its conduction-band bottom 0.37 eV above r²SCAN+rVV10's, whose gap is 1.97 eV with the supercell's settings. Unless it is said below, a deep level stays put while those edges move, so its depth changes by that edge's shift.", "The defect's levels aren't settled, since at a charge of −2 the whole cell rearranged. Started from the same rearrangement, the perfect supercell gains nothing that matters in PBEsol, so the rearrangement is the defect's own, and reaches too far for this cell.", "The study goes on without counting those runs of the defect, so none of the numbers below is settled. As the Fermi level rises through the gap, the defect's charge goes from 0 to −2. (0/−2) lies 2.49 eV above the valence-band top and 0.28 eV below the conduction-band bottom. It takes more than one electron at once (negative U), and there the charge −1 lies 0.49 eV higher.", "At a charge of 0, it has 2 P at 1.66 Å, where S had 2 P at 2.12 Å, and lies 0.7 Å off the site. At a charge of −2, it has 1 P at 1.50 Å, where S had 2 P at 2.12 Å (of which 1 P is now 3.19 Å away), and lies 1.4 Å off the site, and one S atom has moved 0.9 Å towards the defect's site.", "Formation energy, not settled: 0.39 eV with the Fermi level in mid-gap (0.39 eV at the valence-band top and −0.16 eV at the conduction-band bottom), under the conditions of growth that favour the defect most, with chemical potentials, counted from the elements at 0 K, of −3.06 eV for O and −0.27 eV for S, in equilibrium with solid ZnP₂O₆ from the Materials Project and solid Zn₂P₂S₆ from the Materials Project. Where the energy is below zero, the defect would form until it had moved the Fermi level.", "At a charge of −2 the defect can capture a hole from the valence-band top, which frees 2.00 eV. Its luminescence isn't settled, since its levels aren't, so these numbers are only for information. The atoms then move, by 4.5 amu^½ Å in mass-weighted distance, and give 0.64 eV to phonons, so the emission peaks at 1.36 eV. Of that relaxation, 0.07 eV is the correction for the cell's size, mostly for the ions' polarisation beyond it. The motion and its forces are only those within the cell. By the forces that set off that motion, the phonons' mean energy is 26 meV, and so the Huang–Rhys factor is 24. That makes the band 0.31 eV wide at half its height in the cold, and 0.45 eV at 300 K. The two states' parabolas cross 0.72 eV up, which is the classical barrier to capture without light. Any error in HSE06's gap passes into these energies. This capture is at the level (−1/−2), 2.00 eV above the valence-band top and 0.77 eV below the conduction-band bottom. That isn't among the levels above, since the state at a charge of −1 misses being stable by 0.49 eV where it comes nearest. In that state, with one unpaired electron and 47% of the atoms' spin on one P, it has 1 P at 1.49 Å, where S had 2 P at 2.12 Å (of which 1 P is now 3.07 Å away), and lies 1.1 Å off the site.", "At a charge of −2 at least one starting structure didn't settle, or rearranged the whole cell, and is left out. That near the conduction-band bottom, and at so high a charge, (0/−2) may not lie in the gap at all, given the error of the correction for the cell's size.", "These further numbers aren't settled. Another state at a charge of −2 isn't counted, since the whole cell rearranged. If it is counted, then by r²SCAN+rVV10's own states, at 0, −1 and −2, (0/−2) lies 0.46 eV below the conduction-band bottom."]}, "run_times": {"this_property": ["Our DFT code, r²SCAN single point (28 atoms, 24 k-points): 19 s on 4 vCPUs (AMD EPYC).", "Our DFT code, r²SCAN single point (28 atoms, 64 k-points): 10 s on 16 vCPUs (AMD EPYC).", "Our DFT code, r²SCAN single point with band energies, 4 runs (28 atoms): from 8 s (24 k-points, bands at 11 k-points) to 14 s (24 k-points, bands at 47 k-points) on 16 vCPUs (AMD EPYC), summing to 44 s.", "Our DFT code, HSE06 single point with band energies (28 atoms, 30 k-points, bands at 2 k-points): 5.5 min on 32 vCPUs (AMD EPYC).", "Our DFT code, r²SCAN DFPT Γ-point phonons, permittivity and Born charges with their ground state (28 atoms, 30 k-points, further k-points of its own for the field's response): 2.6 min on 16 vCPUs (AMD EPYC).", "pydefect, finite-size charge corrections, 18 runs: 2 to 4 s each on 4 vCPUs (Intel Xeon), summing to 46 s.", "Its runs, timed or not, include those on the perfect crystal, and any on an element, but not those behind its hull of competing phases."]}}